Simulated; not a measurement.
{"formula": "NiIr2O6", "space_group": "P4_2/mnm", "property": "magnetocrystalline anisotropy and orbital moments", "method": {"name": "r²SCAN with spin–orbit coupling, by second variation with a local stand-in for r²SCAN's exchange–correlation kernel in the spins' response", "program": "dft", "known_error": "On 20 ferromagnetic metals in our tests, given their measured structures and orders, it had the measured easy direction for 15 and the anisotropy constant within a factor of two for 10, but another order can reverse its sign."}, "notes": ["The finest k-mesh has 1,728 points, with 109 empty bands and a smearing of 0.1 eV.", "An element's sites are numbered as they come in the structure.", "The remaining notes are on the crystal's structure and ground state.", "r²SCAN+U can choose the wrong magnetic order, or give one to a crystal that really has none."], "caution": "The crystal's structure or ground state is in some doubt; see the notes after the results.", "structure": {"cell": {"a": 4.478, "c": 9.306}, "sites": [["Ni", "2a", 0, 0, 0], ["Ir", "4e", 0, 0, 0.3321], ["O", "4f", 0.3109, 0.3109, 0], ["O", "8j", 0.3031, 0.3031, 0.3312]], "relaxed_in": "r²SCAN+U (U = 2.4 eV on Ni)", "starting_structure": "a guess, made by putting other elements into another crystal's structure, and relaxing or resizing it with learned potentials"}, "values": {"anisotropy_constant_MJ_per_m3": null}, "ground_state": {"method": "r²SCAN+U", "program": "dft", "energy_above_hull_meV_per_atom": 0, "magnetic_order": "ferrimagnetic"}, "notes_on_the_results": {"notes": ["None of the figures below is given as a value, since it is an oxide or a halide that comes out as a metal, which is often false and then spoils the anisotropy.", "Spin–orbit coupling is added to the collinear state by second variation. In r²SCAN the spin moments within atomic spheres are Ni 1.46; Ir ±0.16; O2 0.06 and 0.03 μB. This calculation leaves out the U, so its moments and gap differ from the ground state's. The net spin moment gives μ₀M = 0.21 T.", "The easy axis comes out as c. Spins at right angles to it, along a, cost 2.16 meV per magnetic atom more, so K = 3.70 MJ/m³, to within about 0.24 from the k-points and their smearing.", "Orbital moments within atomic spheres, in second variation, with the spins along c and then along a, and positive where parallel to the atom's spin: Ni 0.092 and 0.079; Ir 0.036 and 0.018; O1 −0.009 and 0.001; O2 0.002 and −0.003 μB.", "The remaining notes are on the crystal's structure and ground state.", "The crystal comes out as a metal with its U, which suits insulators: a U favours moments, and an order of charges or orbitals that would open a gap can be missed.", "Spin–orbit coupling takes the ground state's density of states at the Fermi level from 0.29 to 0.39 per eV per atom."]}, "run_times": {"this_property": ["r²SCAN single point with force-theorem magnetic anisotropy, 2 runs (18 atoms, 216 k-points, spin-polarised): 72 s and 2.7 min (1,728-point k-mesh for the non-self-consistent bands) on 16 vCPUs (AMD EPYC).", "pymatgen, Ewald sums of magnetic dipoles: 1 s on 4 vCPUs (AMD EPYC).", "Together these used 62 vCPU-minutes."]}}